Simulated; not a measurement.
{"series": "Exchange of hydroxide, oxide or water for L, with a charge of 0, to give Si(IV) with 1 × L, at a net charge of 0", "what_changes": "the ligand L", "about": "These values are gathered from the members' own records, and the series may have further members that aren't given here. A pair of members is compared in the methods that have both. The methods disagree on it if two put it in opposite orders, each by more than any stated margin, and it's otherwise too close to tell if one is within that margin. Signs are counted likewise. A percentage is null where the mean size is within the margin. Agreement between methods doesn't show that they're right.", "quantities": [{"quantity": "log₁₀ K of exchange, with 12 outer waters", "methods_and_checks": ["Single points in def2-TZVPD and SMD water, with any CCSD(T) in a local approximation (DLPNO) and near its basis limit, on B3LYP-D4's structures and vibrations of the lowest forms that a learned potential proposed, at 25 °C. Any CCSD(T) has ωB97M-V's outer waters. All methods share their arrangements, which scatter by about 6 kJ/mol a solute, so small differences between members may be chance. We found too few measured constants of this sort to check it. As a rough guide, this is the check of our binding constants. Against 553 binding constants that were measured, or follow from measured constants, ωB97M-V's values with 12 outer waters were 2.5 powers of ten off on average (50% of their mean size), with a mean error of +1.8."], "members": [{"member": "8-hydroxyquinolinate, as C₉H₇NO", "note": "[Si(OH)₄] + C₉H₇NO ⇌ [Si(C₉H₆NO)(OH)₃] + H₂O.", "ωB97M-V": -2.2, "PBE0-D3(BJ)": -3.4, "r²SCAN-D4": -3.2, "CCSD(T)": -2.1}, {"member": "L-lactate, as C₃H₆O₃", "note": "[Si(OH)₄] + C₃H₆O₃ ⇌ [Si(C₃H₅O₃)(OH)₃] + H₂O.", "ωB97M-V": -2.5, "PBE0-D3(BJ)": -1.6, "r²SCAN-D4": -2.5, "CCSD(T)": -2.7}, {"member": "L-malate, as C₄H₆O₅", "note": "[Si(OH)₄] + C₄H₆O₅ ⇌ [Si(C₄H₄O₅)(OH)₂(H₂O)] + H₂O.", "ωB97M-V": -2.2, "PBE0-D3(BJ)": -3.1, "r²SCAN-D4": -3.2, "CCSD(T)": -2.4}, {"member": "L-tartrate, as C₄H₆O₆", "note": "[Si(OH)₄] + C₄H₆O₆ ⇌ [Si(C₄H₅O₆)(OH)₃] + H₂O.", "ωB97M-V": 0.6, "PBE0-D3(BJ)": -0.1, "r²SCAN-D4": -0.2, "CCSD(T)": 0.5}, {"member": "acetate, as C₂H₄O₂", "note": "[Si(OH)₄] + C₂H₄O₂ ⇌ [Si(C₂H₃O₂)(OH)₃] + H₂O.", "ωB97M-V": -2.9, "PBE0-D3(BJ)": -3.2, "r²SCAN-D4": -3.5, "CCSD(T)": -2.8}, {"member": "acetohydroxamate, as C₂H₅NO₂", "note": "[Si(OH)₄] + C₂H₅NO₂ ⇌ [Si(C₂H₄NO₂)(OH)₃] + H₂O.", "ωB97M-V": -1.7, "PBE0-D3(BJ)": -3.0, "r²SCAN-D4": -2.0, "CCSD(T)": -1.6}, {"member": "catecholate, as C₆H₆O₂", "note": "[Si(OH)₄] + C₆H₆O₂ ⇌ [Si(C₆H₅O₂)(OH)₃] + H₂O.", "ωB97M-V": -3.4, "PBE0-D3(BJ)": -3.7, "r²SCAN-D4": -4.3, "CCSD(T)": -3.4}, {"member": "citrate, as C₆H₈O₇", "note": "[Si(OH)₄] + C₆H₈O₇ ⇌ [Si(C₆H₆O₇)(OH)₂(H₂O)] + H₂O.", "ωB97M-V": 0.3, "PBE0-D3(BJ)": -0.2, "r²SCAN-D4": -0.4, "CCSD(T)": 0.0}, {"member": "ethylene glycol, as C₂H₆O₂", "note": "[Si(OH)₄] + C₂H₆O₂ ⇌ [Si(C₂H₅O₂)(OH)₃] + H₂O.", "ωB97M-V": -1.7, "PBE0-D3(BJ)": -1.9, "r²SCAN-D4": -2.2, "CCSD(T)": -1.6}, {"member": "fluoride, as HF", "note": "[Si(OH)₄] + HF ⇌ [SiF(OH)₃] + H₂O.", "ωB97M-V": 2.5, "PBE0-D3(BJ)": 1.9, "r²SCAN-D4": 1.5, "CCSD(T)": 2.7}, {"member": "glycinate, as C₂H₅NO₂", "note": "[Si(OH)₄] + C₂H₅NO₂ ⇌ [Si(C₂H₄NO₂)(OH)₃] + H₂O.", "ωB97M-V": -7.5, "PBE0-D3(BJ)": -9.6, "r²SCAN-D4": -9.6, "CCSD(T)": -7.5}, {"member": "glycolate, as C₂H₄O₃", "note": "[Si(OH)₄] + C₂H₄O₃ ⇌ [Si(C₂H₂O₃)(OH)₂(H₂O)] + H₂O.", "ωB97M-V": -0.1, "PBE0-D3(BJ)": -0.6, "r²SCAN-D4": -0.4, "CCSD(T)": -0.3}, {"member": "malonate, as C₃H₄O₄", "note": "[Si(OH)₄] + C₃H₄O₄ ⇌ [Si(C₃H₃O₄)(OH)₃(H₂O)].", "ωB97M-V": -6.3, "PBE0-D3(BJ)": -7.9, "r²SCAN-D4": -7.1}, {"member": "maltolate, as C₆H₆O₃", "note": "[Si(OH)₄] + C₆H₆O₃ ⇌ [Si(C₆H₅O₃)(OH)₃] + H₂O.", "ωB97M-V": -1.8, "PBE0-D3(BJ)": -2.6, "r²SCAN-D4": -2.4, "CCSD(T)": -2.1}, {"member": "oxalate, as C₂H₂O₄", "note": "[Si(OH)₄] + C₂H₂O₄ ⇌ [Si(C₂HO₄)(OH)₃(H₂O)].", "ωB97M-V": -6.1, "PBE0-D3(BJ)": -8.1, "r²SCAN-D4": -7.2, "CCSD(T)": -6.7}, {"member": "phenolate, as C₆H₆O", "note": "[Si(OH)₄] + C₆H₆O ⇌ [Si(C₆H₅O)(OH)₃] + H₂O.", "ωB97M-V": -2.1, "PBE0-D3(BJ)": -2.4, "r²SCAN-D4": -2.7, "CCSD(T)": -1.9}, {"member": "picolinate, as C₆H₅NO₂", "note": "[Si(OH)₄] + C₆H₅NO₂ ⇌ [Si(C₆H₄NO₂)(OH)₃] + H₂O.", "ωB97M-V": -5.4, "PBE0-D3(BJ)": -6.6, "r²SCAN-D4": -7.1, "CCSD(T)": -4.9}, {"member": "salicylate, as C₇H₆O₃", "note": "[Si(OH)₄] + C₇H₆O₃ ⇌ [Si(C₇H₅O₃)(OH)₃] + H₂O.", "ωB97M-V": -3.0, "PBE0-D3(BJ)": -4.1, "r²SCAN-D4": -3.6, "CCSD(T)": -2.9}, {"member": "silicate, as H₄SiO₄", "note": "[Si(OH)₄] + H₄SiO₄ ⇌ [Si(H₃SiO₄)(OH)₃] + H₂O. Its record lists a doubt.", "ωB97M-V": 1.0, "PBE0-D3(BJ)": 0.8, "r²SCAN-D4": -0.1, "CCSD(T)": 1.4}], "agreement": {"margin": 0.5, "all methods": {"on_each_member's_sign": {"agree": 15, "disagree": 0, "too_close_to_tell": 4}, "on_each_pair's_order": {"agree": 130, "disagree": 5, "too_close_to_tell": 36}}, "PBE0-D3(BJ) against ωB97M-V": {"on_each_member's_sign": {"agree": 16, "disagree": 0, "too_close_to_tell": 3}, "on_each_pair's_order": {"agree": 136, "disagree": 2, "too_close_to_tell": 33}, "mean_difference": -0.784, "mean_absolute_difference_as_percent_of_the_mean_size": 31.3, "mean_absolute_difference_in_changes_between_members_as_percent_of_their_mean_size": 26.6}, "r²SCAN-D4 against ωB97M-V": {"on_each_member's_sign": {"agree": 15, "disagree": 0, "too_close_to_tell": 4}, "on_each_pair's_order": {"agree": 132, "disagree": 0, "too_close_to_tell": 39}, "mean_difference": -0.826, "mean_absolute_difference_as_percent_of_the_mean_size": 29.5, "mean_absolute_difference_in_changes_between_members_as_percent_of_their_mean_size": 17.5}, "CCSD(T) against ωB97M-V": {"on_each_member's_sign": {"agree": 15, "disagree": 0, "too_close_to_tell": 3}, "on_each_pair's_order": {"agree": 125, "disagree": 0, "too_close_to_tell": 28}, "mean_difference": -0.00556, "mean_absolute_difference_as_percent_of_the_mean_size": 7.9, "mean_absolute_difference_in_changes_between_members_as_percent_of_their_mean_size": 10.6}}}, {"quantity": "log₁₀ K of exchange, with no outer waters", "methods_and_checks": ["Single points in def2-TZVPD and SMD water, with any CCSD(T) in a local approximation (DLPNO) and near its basis limit, on B3LYP-D4's structures and vibrations of the lowest forms that a learned potential proposed, at 25 °C. Each species' form was chosen by ωB97M-V, allowing for outer waters, and so needn't be its lowest without them, or in another method. We found too few measured constants of this sort to check it. As a rough guide, this is the check of our binding constants. Against 553 binding constants that were measured, or follow from measured constants, ωB97M-V's values with no outer waters were 9.3 powers of ten off on average (185% of their mean size), with a mean error of +9.3."], "members": [{"member": "8-hydroxyquinolinate, as C₉H₇NO", "note": "[Si(OH)₄] + C₉H₇NO ⇌ [Si(C₉H₆NO)(OH)₃] + H₂O.", "ωB97M-V": -3.4, "PBE0-D3(BJ)": -3.3, "r²SCAN-D4": -3.5, "LC-ωPBE-D3(BJ)": -2.4, "CCSD(T)": -3.3}, {"member": "L-lactate, as C₃H₆O₃", "note": "[Si(OH)₄] + C₃H₆O₃ ⇌ [Si(C₃H₅O₃)(OH)₃] + H₂O.", "ωB97M-V": -2.3, "PBE0-D3(BJ)": -2.8, "r²SCAN-D4": -2.7, "LC-ωPBE-D3(BJ)": -2.5, "CCSD(T)": -2.5}, {"member": "L-malate, as C₄H₆O₅", "note": "[Si(OH)₄] + C₄H₆O₅ ⇌ [Si(C₄H₄O₅)(OH)₂(H₂O)] + H₂O.", "ωB97M-V": -4.3, "PBE0-D3(BJ)": -4.7, "r²SCAN-D4": -4.7, "LC-ωPBE-D3(BJ)": -4.0, "CCSD(T)": -4.5}, {"member": "L-tartrate, as C₄H₆O₆", "note": "[Si(OH)₄] + C₄H₆O₆ ⇌ [Si(C₄H₅O₆)(OH)₃] + H₂O.", "ωB97M-V": -1.6, "PBE0-D3(BJ)": -2.4, "r²SCAN-D4": -2.2, "LC-ωPBE-D3(BJ)": -1.7, "CCSD(T)": -1.7}, {"member": "acetate, as C₂H₄O₂", "note": "[Si(OH)₄] + C₂H₄O₂ ⇌ [Si(C₂H₃O₂)(OH)₃] + H₂O.", "ωB97M-V": -3.3, "PBE0-D3(BJ)": -3.6, "r²SCAN-D4": -3.5, "LC-ωPBE-D3(BJ)": -3.4, "CCSD(T)": -3.3}, {"member": "acetohydroxamate, as C₂H₅NO₂", "note": "[Si(OH)₄] + C₂H₅NO₂ ⇌ [Si(C₂H₄NO₂)(OH)₃] + H₂O.", "ωB97M-V": -1.5, "PBE0-D3(BJ)": -2.0, "r²SCAN-D4": -1.8, "LC-ωPBE-D3(BJ)": -1.4, "CCSD(T)": -1.4}, {"member": "catecholate, as C₆H₆O₂", "note": "[Si(OH)₄] + C₆H₆O₂ ⇌ [Si(C₆H₅O₂)(OH)₃] + H₂O.", "ωB97M-V": -3.0, "PBE0-D3(BJ)": -3.5, "r²SCAN-D4": -3.5, "LC-ωPBE-D3(BJ)": -3.1, "CCSD(T)": -3.0}, {"member": "citrate, as C₆H₈O₇", "note": "[Si(OH)₄] + C₆H₈O₇ ⇌ [Si(C₆H₆O₇)(OH)₂(H₂O)] + H₂O.", "ωB97M-V": -3.4, "PBE0-D3(BJ)": -3.1, "r²SCAN-D4": -3.4, "LC-ωPBE-D3(BJ)": -2.4, "CCSD(T)": -3.8}, {"member": "ethylene glycol, as C₂H₆O₂", "note": "[Si(OH)₄] + C₂H₆O₂ ⇌ [Si(C₂H₅O₂)(OH)₃] + H₂O.", "ωB97M-V": -1.7, "PBE0-D3(BJ)": -1.8, "r²SCAN-D4": -1.7, "LC-ωPBE-D3(BJ)": -1.8, "CCSD(T)": -1.6}, {"member": "fluoride, as HF", "note": "[Si(OH)₄] + HF ⇌ [SiF(OH)₃] + H₂O.", "ωB97M-V": 6.5, "PBE0-D3(BJ)": 6.3, "r²SCAN-D4": 6.8, "LC-ωPBE-D3(BJ)": 6.3, "CCSD(T)": 6.7}, {"member": "glycinate, as C₂H₅NO₂", "note": "[Si(OH)₄] + C₂H₅NO₂ ⇌ [Si(C₂H₄NO₂)(OH)₃] + H₂O.", "ωB97M-V": -4.8, "PBE0-D3(BJ)": -5.0, "r²SCAN-D4": -5.9, "LC-ωPBE-D3(BJ)": -4.4, "CCSD(T)": -4.8}, {"member": "glycolate, as C₂H₄O₃", "note": "[Si(OH)₄] + C₂H₄O₃ ⇌ [Si(C₂H₂O₃)(OH)₂(H₂O)] + H₂O.", "ωB97M-V": -4.2, "PBE0-D3(BJ)": -4.7, "r²SCAN-D4": -4.7, "LC-ωPBE-D3(BJ)": -4.1, "CCSD(T)": -4.4}, {"member": "malonate, as C₃H₄O₄", "note": "[Si(OH)₄] + C₃H₄O₄ ⇌ [Si(C₃H₃O₄)(OH)₃] + H₂O.", "ωB97M-V": -4.2, "PBE0-D3(BJ)": -4.5, "r²SCAN-D4": -4.4, "LC-ωPBE-D3(BJ)": -4.3, "CCSD(T)": -4.1}, {"member": "maltolate, as C₆H₆O₃", "note": "[Si(OH)₄] + C₆H₆O₃ ⇌ [Si(C₆H₅O₃)(OH)₃] + H₂O.", "ωB97M-V": -1.8, "PBE0-D3(BJ)": -2.3, "r²SCAN-D4": -2.3, "LC-ωPBE-D3(BJ)": -1.9, "CCSD(T)": -2.1}, {"member": "oxalate, as C₂H₂O₄", "note": "[Si(OH)₄] + C₂H₂O₄ ⇌ [Si(C₂HO₄)(OH)₃(H₂O)].", "ωB97M-V": -7.6, "PBE0-D3(BJ)": -8.0, "r²SCAN-D4": -7.4, "LC-ωPBE-D3(BJ)": -8.1, "CCSD(T)": -8.2}, {"member": "phenolate, as C₆H₆O", "note": "[Si(OH)₄] + C₆H₆O ⇌ [Si(C₆H₅O)(OH)₃] + H₂O.", "ωB97M-V": -3.7, "PBE0-D3(BJ)": -3.8, "r²SCAN-D4": -4.0, "LC-ωPBE-D3(BJ)": -3.5, "CCSD(T)": -3.5}, {"member": "picolinate, as C₆H₅NO₂", "note": "[Si(OH)₄] + C₆H₅NO₂ ⇌ [Si(C₆H₄NO₂)(OH)₃] + H₂O.", "ωB97M-V": -3.9, "PBE0-D3(BJ)": -4.2, "r²SCAN-D4": -4.7, "LC-ωPBE-D3(BJ)": -3.6, "CCSD(T)": -3.4}, {"member": "salicylate, as C₇H₆O₃", "note": "[Si(OH)₄] + C₇H₆O₃ ⇌ [Si(C₇H₅O₃)(OH)₃] + H₂O.", "ωB97M-V": -3.2, "PBE0-D3(BJ)": -3.3, "r²SCAN-D4": -3.2, "LC-ωPBE-D3(BJ)": -3.1, "CCSD(T)": -3.0}, {"member": "silicate, as H₄SiO₄", "note": "[Si(OH)₄] + H₄SiO₄ ⇌ [Si(H₃SiO₄)(OH)₃] + H₂O. Its record lists a doubt.", "ωB97M-V": 0.6, "PBE0-D3(BJ)": 0.6, "r²SCAN-D4": 0.5, "LC-ωPBE-D3(BJ)": 0.9, "CCSD(T)": 1.0}], "agreement": {"margin": 0.5, "all methods": {"on_each_member's_sign": {"agree": 18, "disagree": 0, "too_close_to_tell": 1}, "on_each_pair's_order": {"agree": 123, "disagree": 2, "too_close_to_tell": 46}}, "PBE0-D3(BJ) against ωB97M-V": {"on_each_member's_sign": {"agree": 19, "disagree": 0}, "on_each_pair's_order": {"agree": 131, "disagree": 0, "too_close_to_tell": 40}, "mean_difference": -0.279, "mean_absolute_difference_as_percent_of_the_mean_size": 9.4, "mean_absolute_difference_in_changes_between_members_as_percent_of_their_mean_size": 10.9}, "r²SCAN-D4 against ωB97M-V": {"on_each_member's_sign": {"agree": 18, "disagree": 0, "too_close_to_tell": 1}, "on_each_pair's_order": {"agree": 135, "disagree": 0, "too_close_to_tell": 36}, "mean_difference": -0.289, "mean_absolute_difference_as_percent_of_the_mean_size": 10.0, "mean_absolute_difference_in_changes_between_members_as_percent_of_their_mean_size": 14.4}, "LC-ωPBE-D3(BJ) against ωB97M-V": {"on_each_member's_sign": {"agree": 19, "disagree": 0}, "on_each_pair's_order": {"agree": 127, "disagree": 0, "too_close_to_tell": 44}, "mean_difference": 0.121, "mean_absolute_difference_as_percent_of_the_mean_size": 8.2, "mean_absolute_difference_in_changes_between_members_as_percent_of_their_mean_size": 15.0}, "CCSD(T) against ωB97M-V": {"on_each_member's_sign": {"agree": 19, "disagree": 0}, "on_each_pair's_order": {"agree": 130, "disagree": 0, "too_close_to_tell": 41}, "mean_difference": -0.00526, "mean_absolute_difference_as_percent_of_the_mean_size": 6.0, "mean_absolute_difference_in_changes_between_members_as_percent_of_their_mean_size": 11.4}}}, {"quantity": "the product's shortest bond from the centre to that ligand, in Å", "methods_and_checks": ["B3LYP-D4 in C-PCM water, with no outer waters. Each species' form was chosen by ωB97M-V, allowing for outer waters, and so needn't be its lowest without them, or in another method."], "members": [{"member": "8-hydroxyquinolinate, as C₉H₇NO", "note": "In [Si(C₉H₆NO)(OH)₃].", "B3LYP-D4": 1.728}, {"member": "L-lactate, as C₃H₆O₃", "note": "In [Si(C₃H₅O₃)(OH)₃].", "B3LYP-D4": 1.634}, {"member": "L-malate, as C₄H₆O₅", "note": "In [Si(C₄H₄O₅)(OH)₂(H₂O)].", "B3LYP-D4": 1.665}, {"member": "L-tartrate, as C₄H₆O₆", "note": "In [Si(C₄H₅O₆)(OH)₃].", "B3LYP-D4": 1.639}, {"member": "acetate, as C₂H₄O₂", "note": "In [Si(C₂H₃O₂)(OH)₃].", "B3LYP-D4": 1.681}, {"member": "acetohydroxamate, as C₂H₅NO₂", "note": "In [Si(C₂H₄NO₂)(OH)₃].", "B3LYP-D4": 1.742}, {"member": "catecholate, as C₆H₆O₂", "note": "In [Si(C₆H₅O₂)(OH)₃].", "B3LYP-D4": 1.644}, {"member": "citrate, as C₆H₈O₇", "note": "In [Si(C₆H₆O₇)(OH)₂(H₂O)].", "B3LYP-D4": 1.679}, {"member": "ethylene glycol, as C₂H₆O₂", "note": "In [Si(C₂H₅O₂)(OH)₃].", "B3LYP-D4": 1.633}, {"member": "fluoride, as HF", "note": "In [SiF(OH)₃].", "B3LYP-D4": 1.612}, {"member": "glycinate, as C₂H₅NO₂", "note": "In [Si(C₂H₄NO₂)(OH)₃].", "B3LYP-D4": 1.748}, {"member": "glycolate, as C₂H₄O₃", "note": "In [Si(C₂H₂O₃)(OH)₂(H₂O)].", "B3LYP-D4": 1.668}, {"member": "malonate, as C₃H₄O₄", "note": "In [Si(C₃H₃O₄)(OH)₃].", "B3LYP-D4": 1.679}, {"member": "maltolate, as C₆H₆O₃", "note": "In [Si(C₆H₅O₃)(OH)₃].", "B3LYP-D4": 1.663}, {"member": "oxalate, as C₂H₂O₄", "note": "In [Si(C₂HO₄)(OH)₃(H₂O)].", "B3LYP-D4": 1.807}, {"member": "phenolate, as C₆H₆O", "note": "In [Si(C₆H₅O)(OH)₃].", "B3LYP-D4": 1.641}, {"member": "picolinate, as C₆H₅NO₂", "note": "In [Si(C₆H₄NO₂)(OH)₃].", "B3LYP-D4": 1.747}, {"member": "salicylate, as C₇H₆O₃", "note": "In [Si(C₇H₅O₃)(OH)₃].", "B3LYP-D4": 1.687}, {"member": "silicate, as H₄SiO₄", "note": "In [Si(H₃SiO₄)(OH)₃].", "B3LYP-D4": 1.619}]}]}